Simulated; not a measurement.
{"formula": "Ba4BiInO8", "space_group": "Cmmm", "property": "Seebeck coefficient against doping and temperature", "of": {"carriers": "electrons"}, "method": {"name": "Boltzmann equation at a constant relaxation time, on r²SCAN's bands with spin–orbit coupling", "program": "The DFT code and BoltzTraP2 26.3.1", "known_error": "In our only tests with gaps over 1 eV in r²SCAN, on three oxides and TiCoSb, whose gaps reach 2.2 eV, it fell short of all 14 measured coefficients, typically by a third."}, "notes": ["BoltzTraP2 interpolated the bands from 141 k-points that symmetry leaves distinct, and misses further points near the edges by about 2 meV.", "Each mass is that of one parabolic band with as many electrons and the same conductivity or Seebeck coefficient.", "The values without an axis are for grains of all orientations side by side.", "While one sign of carrier conducts, the coefficient depends on how the relaxation time changes with energy, and not on its length. The second set of values has scattering in proportion to the density of states, which in doped crystals missed measurements by more, nearly always falling short, and sometimes had the wrong sign.", "The highest power factor is sought among the dopings of 10¹⁷ to 10²¹ per cm³ that give the coefficient the carriers' own sign, and leave the Fermi level within 0.5 eV of the gap.", "Doping only moves the Fermi level in the static crystal's bands, which is crude at 10²¹ per cm³. Phonon drag and polarons are left out, and whether the crystal can be so doped or so heated isn't calculated.", "The remaining notes are on the crystal's structure and ground state.", "The gap of an oxide of Zn, Cd, In or tetravalent Sn in r²SCAN is often half the real one."], "structure": {"cell": {"a": 6.022, "b": 13.324, "c": 6.026}, "sites": [["Ba", "4i", 0, 0.3556, 0], ["Ba", "4j", 0, 0.1472, 0.5], ["Bi", "2a", 0, 0, 0], ["In", "2c", 0.5, 0, 0.5], ["O", "4i", 0, 0.1596, 0], ["O", "4j", 0, 0.3395, 0.5], ["O", "8o", 0.2465, 0, 0.2436]], "relaxed_in": "r²SCAN", "starting_structure": "a calculated one, made by putting other elements into a structure from the Materials Project or the Crystallography Open Database and relaxing it with the learned potential PET-OMat"}, "values": {"net_doping_per_cm3": [1e+18, 1e+19, 1e+20, 1e+21], "seebeck_coefficient_microvolt_per_K": {"300 K": [-424, -232, -80, -29], "600 K": [-517, -322, -145, -54], "900 K": [-578, -382, -197, -76]}, "seebeck_coefficient_with_scattering_by_density_of_states_microvolt_per_K": {"300 K": [-369, -182, -45, -6], "600 K": [-458, -263, -88, -5], "900 K": [-509, -312, -127, -14]}, "seebeck_coefficient_by_axis_microvolt_per_K": {"a": {"300 K": [-427, -235, -85, -37], "600 K": [-526, -331, -156, -66], "900 K": [-594, -398, -214, -91]}, "b": {"300 K": [-418, -226, -72, 21], "600 K": [-502, -305, -123, 22], "900 K": [-546, -348, -157, 13]}, "c": {"300 K": [-426, -235, -85, -36], "600 K": [-526, -330, -155, -64], "900 K": [-593, -396, -213, -88]}}, "conductivity_over_relaxation_time_1e18_per_ohm_m_s": {"300 K": [0.046, 0.46, 4.1, 23], "600 K": [0.042, 0.41, 3.8, 23], "900 K": [0.037, 0.36, 3.4, 22]}, "conductivity_over_relaxation_time_by_axis_1e18_per_ohm_m_s": {"a": {"300 K": [0.044, 0.44, 4.1, 31], "600 K": [0.042, 0.42, 4.0, 31], "900 K": [0.039, 0.39, 3.7, 30]}, "b": {"300 K": [0.053, 0.52, 4.3, 9.3], "600 K": [0.044, 0.43, 3.7, 9.1], "900 K": [0.035, 0.34, 3.0, 8.5]}, "c": {"300 K": [0.041, 0.41, 3.9, 29], "600 K": [0.039, 0.39, 3.7, 28], "900 K": [0.036, 0.36, 3.5, 27]}}, "fermi_level_above_the_conduction_band_bottom_eV": {"300 K": [-0.06, 0.01, 0.12, 0.41], "600 K": [-0.18, -0.06, 0.1, 0.4], "900 K": [-0.33, -0.15, 0.06, 0.39]}, "conductivity_mass_in_electron_masses": {"300 K": [0.61, 0.62, 0.69, 1.2], "600 K": [0.68, 0.68, 0.74, 1.2], "900 K": [0.77, 0.78, 0.83, 1.3]}, "seebeck_mass_in_electron_masses": {"300 K": [0.58, 0.58, 0.6, 0.96], "600 K": [0.6, 0.6, 0.63, 0.91], "900 K": [0.64, 0.65, 0.67, 0.88]}, "highest_power_factor_over_relaxation_time_1e10_W_per_m_K2_s": {"300 K": 3.0, "600 K": 8.0, "900 K": 14}, "doping_at_that_power_factor_per_cm3": {"300 K": 4e+19, "600 K": 1e+20, "900 K": 3e+20}, "seebeck_coefficient_at_that_power_factor_microvolt_per_K": {"300 K": -138, "600 K": -138, "900 K": -131}, "gap_of_these_bands_eV": 1.94}, "ground_state": {"method": "r²SCAN", "program": "dft", "energy_above_hull_meV_per_atom": 0, "magnetic_order": "none"}, "notes_on_the_results": {"notes": ["The bands have a gap of 1.94 eV, against a gap of 1.92 eV without spin–orbit coupling.", "Within 0.3 eV of their bottom, the conduction bands have minima at Γ (one valley)."]}, "run_times": {"this_property": ["r²SCAN+SOC single point with band energies, 3 runs (14 atoms, 36 k-points): from 13 s (bands at 27 k-points) to 36 s (bands at 118 k-points) on 16 vCPUs (Intel Xeon), summing to 66 s.", "BoltzTraP2, band interpolation and Boltzmann transport (14 atoms, 13 bands, 141 irreducible k-points): 5 s on 4 vCPUs (AMD EPYC).", "BoltzTraP2, band interpolation and search for valleys (14 atoms, 13 bands, 141 irreducible k-points): 2 s on 4 vCPUs (AMD EPYC).", "Together these used 18 vCPU-minutes."]}}